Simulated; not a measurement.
{"formula": "NiTc2O8", "space_group": "C2/m", "property": "magnetic ground state among collinear orders", "method": {"name": "r²SCAN+U+rVV10 (U = 2.4 eV on Ni)", "program": "dft", "known_error": "On oxides and halides with a U in our tests, it told rightly whether a magnet has a net moment or is an antiferromagnet in 158 of 184, missed measured ordered moments by 0.3 μB on average, and gave an order to 10 of 11 that really have none. Its competing phases and elements may have used any of our builds. Put on one zero, their energies agreed within 0.13 meV per atom in nine of ten, but about one magnetic run in fifty ended in another state."}, "notes": ["The moments are spins alone, and a site's is that within a sphere whose radius is about 0.4 of its atom's shortest bond.", "A label such as O3 counts that element's sites, in the structure's order.", "In our tests on oxides of divalent Mn or Ni, the gap in r²SCAN with a U was mostly too narrow, by up to 1.8 eV."], "caution": "Some of these results are doubtful; see the notes after them.", "structure": {"cell": {"a": 8.415, "b": 7.835, "c": 4.968, "beta": 97.22}, "sites": [["Ni", "2a", 0, 0, 0], ["Tc", "4i", 0.2257, 0, 0.6426], ["O", "4i", 0.1806, 0, 0.2912], ["O", "4i", 0.4245, 0, 0.728], ["O", "8j", 0.1352, 0.1725, 0.7793]], "relaxed_in": "r²SCAN+U+rVV10 (U = 2.4 eV on Ni)", "starting_structure": "a calculated one from the Alexandria database"}, "values": {"magnetic_order": "antiferromagnetic", "kind_of_order_is_decided_in_this_method": true, "net_moment_μB_per_formula_unit": 0.0, "site_moments_μB": {"Ni": [1.66, -1.66], "O3": [0.04, -0.04]}, "list_of_orders": [{"order": "the ground state's order (spins opposed in all of the Ni–Ni pairs at 4.97 Å and none at 5.75 Å)", "energy_meV_per_magnetic_atom": -8.9}, {"order": "spins opposed in all of the Ni–Ni pairs at 4.97 Å and half at 5.75 Å", "energy_meV_per_magnetic_atom": -8.9}, {"order": "spins opposed in all of the Ni–Ni pairs at 4.97 Å and all at 5.75 Å", "energy_meV_per_magnetic_atom": -8.7}, {"order": "spins opposed in none of the Ni–Ni pairs at 4.97 Å and all at 5.75 Å", "energy_meV_per_magnetic_atom": -0.2}, {"order": "parallel spins", "energy_meV_per_magnetic_atom": 0}]}, "ground_state": {"method": "r²SCAN+U+rVV10", "program": "dft", "energy_above_hull_meV_per_atom": 142}, "notes_on_the_results": {"notes": ["By their coarse meshes of k-points, the list's energies can be several meV off.", "The crystal lies 142 meV per atom above another structure of this formula, one built by analogy with a form of NiRe₂O₈, in space group P-3.", "Spins are opposed in all of the Ni–Ni pairs at 4.97 Å and in none at 5.75 Å. The spins form alternating (001) layers, 4.9 Å apart.", "This is the lowest state found from 11 collinear starts. The list's distances and energies, per Ni, are from rougher runs with fewer k-points, on the structure relaxed from parallel spins. With the two compared states relaxed and with the full k-points, this state lies 9.1 meV per Ni below parallel spins. The list leaves out further states, from −0.1 up."]}}